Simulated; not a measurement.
{"formula": "BiInSe2", "space_group": "C2/m", "property": "relaxed structure and formation energy", "method": {"name": "r²SCAN+rVV10", "program": "our DFT code", "known_error": "On compounds with a large volume per atom in our tests, it missed measured formation enthalpies by 0.06 eV per atom and volumes by 1.7% on average. Its competing phases and elements may have used any of our builds. Put on one zero, their energies agreed within 0.13 meV per atom in nine of ten, but about one magnetic run in fifty ended in another state."}, "notes": ["A learned potential took the relaxation's first steps, and DFT finished it. No distortion of lower symmetry was looked for, except any that an order of spins or orbitals brings, so the crystal may be unstable against one.", "The hull is built from a list of measured and predicted phases of these elements, in the same method. Most of those were relaxed by a learned potential and then loosely by DFT, which in a few left the potential's cell as it was.", "Without spin–orbit coupling, which lowers free atoms of Tl, Pb, Bi and Po, the cohesive energy is too high.", "The states at the Fermi level are averaged over about 0.1 eV.", "A label such as In1 counts that element's sites, in the structure's order.", "The formation energy is relative to rhombohedral Bi, fcc In and trigonal Se."], "values": {"formation_energy_eV_per_atom": -0.478, "energy_above_hull_meV_per_atom": 42, "cohesive_energy_eV_per_atom": 3.13, "band_gap_eV": 0.0, "states_at_fermi_level_per_eV_per_atom": 0.02, "unenhanced_sommerfeld_coefficient_mJ_per_K2_per_mol_of_atoms": 0.05, "density_g_per_cm3": 6.63, "volume_Å3_per_atom": 30.14, "magnetic_order": "none", "formation_energy_with_spin_orbit_eV_per_atom": -0.463, "band_gap_with_spin_orbit_eV": 0.0, "states_at_fermi_level_with_spin_orbit_per_eV_per_atom": 0.05, "dimensions_of_bonding": 3, "is_polar": false, "nearest_neighbours_Å": {"In–Se": 2.69, "Bi–Se": 2.8}, "neighbours": {"Bi": "2 Se at 2.80 and 3.10 Å and 2 Bi at 3.07 Å [2 more Se at 4.21 Å]", "In1": "6 Se (2 at 2.74 and 4 at 2.78 Å) [InSe₆ octahedron, angles 85 to 95°]", "In2": "6 Se (2 at 2.69 and 4 at 2.77 Å) [InSe₆ octahedron, angles 84 to 96°]", "Se1": "3 In (1 at 2.74 and 2 at 2.77 Å) and 1 Bi at 2.80 Å", "Se2": "3 In (1 at 2.69 and 2 at 2.78 Å) and 1 Bi at 3.10 Å"}, "shortest_distances_of_other_pairs_Å": {"In–In": 3.94}, "lowest_mixture_of_other_formulas": [{"formula": "BiIn2Se4", "space_group": "P4/nnc", "share_of_atoms": 0.5, "formation_energy_eV_per_atom": -0.594, "structure_is_by_analogy": true}, {"formula": "BiInSe", "space_group": "Pnma", "share_of_atoms": 0.321, "formation_energy_eV_per_atom": -0.452, "structure_is_by_analogy": true}, {"formula": "Bi2Se3", "space_group": "R-3m", "share_of_atoms": 0.179, "formation_energy_eV_per_atom": -0.439, "structure_is_from": "the Materials Project"}], "energy_above_that_mixture_meV_per_atom": 42}, "structure": {"cell": {"a": 17.454, "b": 4.116, "c": 6.714, "beta": 90.51}, "sites": [["Bi", "4i", 0.247, 0, 0.6695], ["In", "2a", 0, 0, 0], ["In", "2d", 0, 0.5, 0.5], ["Se", "4i", 0.0865, 0, 0.6612], ["Se", "4i", 0.4141, 0, 0.8302]], "relaxed_in": "r²SCAN+rVV10", "before_relaxation": {"source": "a calculated one from the Alexandria database", "space_group": "C2/m", "cell": {"a": 17.68, "b": 4.173, "c": 6.93, "beta": 94.17}, "sites": [["Bi", "4i", 0.2486, 0, 0.6659], ["In", "2a", 0, 0, 0], ["In", "2d", 0, 0.5, 0.5], ["Se", "4i", 0.0868, 0, 0.6743], ["Se", "4i", 0.4158, 0, 0.8155]]}}, "notes_on_the_results": {"notes": ["The values with spin–orbit coupling rest on a further run, with no atom moved. All the others leave it out. In our tests on six compounds, our DFT code and VASP differed by 0.01 eV per atom on average in the coupling's effect on the formation energy. The coupling's change in the states at the Fermi level is only rough, above all near a band's edge, since its tetrahedra aren't corrected for the bands' curvature. The states vary steeply with energy near the Fermi level, so their average can be far from the density at that level itself.", "Through its 6 Se, each In shares edges with 6 In. That count leaves out Bi.", "Another structure of this formula, one built by analogy with a form of TlBiSe₂, in space group R-3m, lies 47 meV per atom above the crystal.", "No moments survive from a start with parallel spins.", "It has no gap, as the valence and conduction bands overlap, by at least 0.21 eV.", "With spin–orbit coupling it has no gap, as the valence and conduction bands overlap by at least 0.42 eV. Without it there is none, as they overlap by at least 0.21 eV. The two overlaps come from different k-points, so a change in them needn't all be the coupling's."]}, "run_times": {"relaxation_and_ground_state": ["The learned potential PET-MAD, first guess at the structure, which DFT may not use (8 atoms): 14 s on 4 vCPUs (AMD EPYC).", "Our DFT code, r²SCAN+rVV10 single point, 4 runs (8 atoms): from 4 s (48 k-points, light settings) to 11 s (36 k-points, spin-polarised) on 4 vCPUs (AMD EPYC), summing to 31 s.", "Our DFT code, r²SCAN+rVV10 relaxation (8 atoms, 162 k-points, 7 steps): 14 s on 16 vCPUs (AMD EPYC).", "Our DFT code, r²SCAN+rVV10 single point with band energies (8 atoms, 135 k-points, bands at 158 k-points): 8 s on 16 vCPUs (AMD EPYC).", "Our DFT code, r²SCAN+rVV10 single point with band energies (8 atoms, 135 k-points, bands at 21 k-points): 10 s on 4 vCPUs (AMD EPYC).", "Our DFT code, r²SCAN+rVV10 single point with density of states (8 atoms, 135 k-points, 1,080-point k-mesh for the density of states): 15 s on 16 vCPUs (AMD EPYC).", "Our DFT code, r²SCAN+rVV10+SOC single point with density of states (8 atoms, 135 k-points, 1,080-point k-mesh for the density of states): 41 s on 16 vCPUs (Intel Xeon).", "Our DFT code, r²SCAN+rVV10+SOC single point with band energies (8 atoms, 135 k-points, bands at 11 k-points): 14 s on 16 vCPUs (AMD EPYC).", "Together these used 28 vCPU-minutes."]}}